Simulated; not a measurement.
{"formula": "Mg2Rh5AlB2", "space_group": "P4/mbm", "property": "vacancy", "of": {"defect": "Mg vacancy", "charge": 0}, "method": {"name": "r²SCAN supercell, relaxed in a fixed cell", "program": "dft", "known_error": "In 25 pure metals the vacancy's energy was 0.3 eV from the measured one on average and up to 1.1 eV off; no alloy or metallic compound was checked, and of magnetic compounds only two oxides, whose O vacancies were 0.3 and 0.9 eV too high."}, "notes": ["It is in a supercell of 80 atoms that repeats every 11.0 Å.", "In the compound the chemical potential of Mg is at most its element's, and wherever it is lower, the vacancy costs less by as much."], "structure": {"cell": {"a": 9.324, "c": 2.907}, "sites": [["Mg", "4g", 0.1762, 0.6762, 0], ["Rh", "2c", 0, 0.5, 0.5], ["Rh", "8j", 0.0708, 0.2149, 0.5], ["Al", "2a", 0, 0, 0], ["B", "4g", 0.3739, 0.8739, 0]], "relaxed_in": "r²SCAN", "starting_structure": "a calculated one from the Materials Cloud three-dimensional crystals database, as copied in the data set Massive Atomic Diversity"}, "values": {"formation_energy_with_its_atom_put_in_its_element_eV": 3.06, "the_same_with_no_atom_moved_eV": 3.22, "element_as": "hcp Mg (space group P6_3/mmc)", "change_of_net_moment_muB": 0.0}, "ground_state": {"method": "r²SCAN", "program": "dft", "energy_above_hull_meV_per_atom": 0, "magnetic_order": "none"}, "notes_on_the_results": {"notes": ["Relaxing moves the nearest atoms: 3 B by 0.04 Å inwards on average; 10 Rh by 0.01 Å outwards on average; 2 Mg by 0.16 Å inwards.", "A learned potential (PET-OMat) gave DFT its first guess, and found no other low minimum by pushing the atoms around this vacancy."]}, "run_times": {"this_property": ["The learned potential PET-OMat, relaxations of a supercell with a vacancy (79 atoms, 1 defect position): 36 s on 16 vCPUs (Intel Xeon).", "r²SCAN relaxation in a fixed cell, 2 runs (3×3×3 k-mesh, 4 steps): 55 s (79 atoms) and 64 s (80 atoms) on 16 vCPUs (AMD EPYC).", "r²SCAN single point, 5 runs: from 18 s (20 atoms, 768 k-points) to 2.7 min (79 atoms, 192 k-points) on 16 vCPUs (AMD EPYC), summing to 6.4 min.", "r²SCAN single point (20 atoms, 108 k-points): 12 s on 4 vCPUs (AMD EPYC).", "Together these used 2.4 vCPU-hours.", "Its runs, timed or not, include those on the perfect crystal, but not any shared ones behind its element's energy."]}}